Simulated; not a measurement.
{"formula": "BaRhZnGa", "space_group": "R3m", "property": "relaxed structure and formation energy", "method": {"name": "r²SCAN", "program": "dft", "known_error": "On alloys and other crystals with few anions or none in our tests, it missed measured formation enthalpies by 0.05 eV per atom and volumes by 1.5% on average. Its competing phases and elements may have used any of our builds. Put on one zero, their energies agreed within 0.13 meV per atom in nine of ten, but about one magnetic run in fifty ended in another state."}, "notes": ["A learned potential took the relaxation's first steps, and DFT finished it. No distortion of lower symmetry was looked for, except any that an order of spins or orbitals brings, so the crystal may be unstable against one.", "The hull is built from a list of measured and predicted phases of these elements, in the same method. Most of those were relaxed by a learned potential and then loosely by DFT, which in a few left the potential's cell as it was.", "In our tests the cohesive energies of 22 transition metals missed by 0.4 eV per atom on average, and a compound carries its elements' errors in proportion.", "The states at the Fermi level are averaged over about 0.1 eV.", "The formation energy is relative to bcc Ba, fcc Rh, hcp Zn and α-Ga.", "Our list of phases has no other structure of this formula, so none was compared."], "values": {"formation_energy_eV_per_atom": -0.498, "energy_above_hull_meV_per_atom": 61, "cohesive_energy_eV_per_atom": 3.45, "band_gap_eV": 0.0, "states_at_fermi_level_per_eV_per_atom": 0.58, "unenhanced_sommerfeld_coefficient_mJ_per_K2_per_mol_of_atoms": 1.36, "density_g_per_cm3": 6.52, "volume_Å3_per_atom": 23.9, "magnetic_order": "none", "dimensions_of_bonding": 3, "is_polar": true, "nearest_neighbours_Å": {"Rh–Ga": 2.53, "Rh–Zn": 2.62, "Ba–Zn": 3.21}, "neighbours": {"Ba": "4 Zn (1 at 3.21 and 3 at 3.58 Å), 4 Rh (1 at 3.22 and 3 at 3.58 Å) and 3 Ga at 3.57 Å", "Rh": "3 Ga at 2.53 Å, 3 Zn at 2.62 Å and 4 Ba (1 at 3.22 and 3 at 3.58 Å)", "Zn": "3 Rh at 2.62 Å, 3 Ga at 2.62 Å and 4 Ba (1 at 3.21 and 3 at 3.58 Å)", "Ga": "3 Rh at 2.53 Å, 3 Zn at 2.62 Å and 3 Ba at 3.57 Å"}, "lowest_mixture_of_other_formulas": [{"formula": "BaRhGa", "space_group": "P4/nmm", "share_of_atoms": 0.45, "formation_energy_eV_per_atom": -0.653, "structure_is_from": "OQMD"}, {"formula": "BaZn5", "space_group": "Cmcm", "share_of_atoms": 0.3, "formation_energy_eV_per_atom": -0.26, "structure_is_from": "the Materials Project"}, {"formula": "BaRh2Ga2", "space_group": "Fddd", "share_of_atoms": 0.25, "formation_energy_eV_per_atom": -0.747, "structure_is_by_analogy": true}], "energy_above_that_mixture_meV_per_atom": 61}, "structure": {"cell": {"a": 4.384, "c": 17.238}, "sites": [["Ba", "3a", 0, 0, 0], ["Rh", "3a", 0, 0, 0.1867], ["Zn", "3a", 0, 0, 0.8138], ["Ga", "3a", 0, 0, 0.5207]], "relaxed_in": "r²SCAN", "before_relaxation": {"source": "a calculated one from the Alexandria database", "space_group": "R3m", "cell": {"a": 4.436, "c": 17.241}, "sites": [["Ba", "3a", 0, 0, 0], ["Rh", "3a", 0, 0, 0.1887], ["Zn", "3a", 0, 0, 0.813], ["Ga", "3a", 0, 0, 0.5236]]}}, "notes_on_the_results": {"notes": ["No lower state came from starting with parallel or opposed spins."]}, "run_times": {"relaxation_and_ground_state": ["The learned potential PET-MAD, first guess at the structure, which DFT may not use (4 atoms): 14 s on 4 vCPUs (AMD EPYC).", "r²SCAN single point, 9 runs: from 8 s (4 atoms, 338 k-points, light settings) to 23 s (8 atoms, 160 k-points, spin-polarised, light settings) on 4 vCPUs (AMD EPYC), summing to 1.7 min.", "r²SCAN single point (8 atoms, 196 k-points, spin-polarised, light settings): 8 s on 16 vCPUs (AMD EPYC).", "r²SCAN relaxation (4 atoms, 500 k-points, 5 steps): 14 s on 4 vCPUs (AMD EPYC).", "r²SCAN relaxation (4 atoms, 2,560 k-points, 5 steps): 18 s on 16 vCPUs (AMD EPYC).", "r²SCAN single point with band energies (4 atoms, 500 k-points, bands at 264 k-points): 19 s on 4 vCPUs (AMD EPYC).", "Together these used 17 vCPU-minutes."]}}